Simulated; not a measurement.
{"film": "amorphous Ga–Zn oxide (Ga:Zn = 1:1)", "defect": "one H in an oxygen vacancy", "method": "Plane-wave PAW DFT in VASP 6.6.1, with the potentials In_d, Ga_d_GW, Zn, O and H, at 450 eV, in a periodic amorphous cell of about 72 metal atoms, made self-consistent at the one k-point (¼, ¼, ¼). Each run begins with a rough one in PBEsol, which in a charged cell gives a BRMIX warning, as it starts from neutral atoms. Every run is a single point at a structure that r²SCAN relaxed in our DFT code, in a cell that a learned potential had quenched. A defect's structure is a minimum from a search about one site. It needn't be the lowest there, nor its charge the stable one. The cell has one defect for about 100 O, and a uniform background cancels any charge. Its O are matched to the perfect film's by the least movement, which also names any vacant site, and a distance from the defect is from the nearest of that site and its H. r²SCAN and LAK are meta-GGAs, and HSE06 is a screened hybrid. A hyperfine coupling, as ESR or ENDOR sees it, is between the cell's one unpaired electron and a nucleus, with the atoms at rest, scalar relativity and no spin–orbit coupling. It has an isotropic (Fermi contact) part and a dipolar one, and its principal values include both. The core's polarisation is included for O, and left out for the metals. The nuclear g-factors are 5.586 for ¹H, −0.758 for ¹⁷O, 1.231 for ¹¹⁵In, 1.344 for ⁶⁹Ga and 0.350 for ⁶⁷Zn, from PySCF's table. An atom's spin is that within its own sphere, so the atoms' spins add up to less than one, and H's small sphere holds only about 37% of a neutral H atom's. The spread is the share of the atoms over which the spin lies, by the participation ratio of their spins' sizes. The pattern's standard deviation is that in field of all the ESR lines together, resolved splittings included, from the couplings of all the cell's In, Ga and H, taken as those isotopes, over all directions, at a g of 2 and in a much greater field. It isn't one line's width, and where one nucleus gives most of it, ESR may see separate lines. In, Ga and Zn count as bonded to O within 2.65, 2.35 and 2.5 Å, and to H within 2.45, 2.2 and 2.25, and H to O within 1.3.", "film's_making": "The film is modelled by 8 cubic, periodic and stoichiometric cells of 162 atoms, with no surface and no hydrogen of their own. A learned potential cooled each from a melt, at 10 K/ps from 1,900 to 700 K, at no pressure. r²SCAN relaxed the cells to zero pressure, though a cube keeps a shear stress of about 1 GPa, and aged them: it put a vacancy (neutral, and +2) or a proton at each O, or a hydride beside each metal atom, relaxed, undid that and relaxed again, and kept any form that was over 0.04 eV lower with no O–O or metal–metal bond. A wider search can still find lower ones. A sputtered or ALD film isn't made so, and its structure may differ.", "known_errors": "Such a form is almost never the stable one, and many sites have none. Of about 2,100, 99% lay over the mean of the two neighbouring charges in HSE06, and a neutral H atom by 1.7 to 3.2 eV. In eight small radicals in r²SCAN, each element's largest principal values were on average within 3% of those of PySCF with all electrons. In another, whose spin lies in a p orbital of O, r²SCAN's isotropic part there was 50% too large, and HSE06's 4%. At a Zn with spin in its d shell, the core's term that is left out can exceed the isotropic coupling. In six defects' cells in r²SCAN, four k-points moved the largest isotropic coupling by at most 3%, though in three the gap closed, so a larger cell, which wasn't tried, might not hold the electron so. LAK's and HSE06's values are at r²SCAN's structure, and would differ at their own. No second code has repeated a film.", "lab_check": "Against the largest principal values at ten nuclei, of interstitial Zn in ZnSe, H in CaF₂, muonium in MgO and the radicals ZnH, GaO and InO, HSE06's median miss was 5%, with eight within 30%, which passes our bars of 15% and three quarters. r²SCAN's was 5%, and LAK's 6%. But the only Ga and In among them, in GaO and InO, were 46 and 68% too small in HSE06, 30 and 44% in r²SCAN, and 10 and 12% in LAK. We found no measured coupling of a vacancy, or in a film.", "series": "Hyperfine couplings: single H atoms in oxygen vacancies in amorphous Ga–Zn oxide (Ga:Zn = 1:1)", "cell": {"name": "cell 8, site 152", "atoms_with_no_defect": "Ga36 Zn36 O90", "side_Å": 12.65, "film's_density_g/cm³": 5.17}, "charge": "0", "hydrogen_is": "H on metal", "metals_about_the_vacant_site_in_the_perfect_film": "Ga2Zn", "atoms_within_4_Å_of_the_defect_or_described_below,_by_their_numbers_in_this_cell,_xyz_in_Å": "the vacant site: 0.29 -0.24 0.47; H 161: 0.00 0.00 0.00; Ga 28: -0.94 0.19 1.46; Ga 19: 0.93 -0.62 -1.29; Zn 66: 1.39 0.33 2.66; O 148: 2.74 0.53 1.35; O 94: -0.39 -1.00 -2.50; O 125: 1.82 -2.10 -0.84; Zn 63: -2.01 -0.13 -1.94; O 82: 2.07 0.77 -1.72; O 119: -2.49 -0.65 1.27; O 115: -1.34 1.96 1.76; Zn 52: 2.49 1.78 -0.12; O 126: 1.03 3.01 0.32; O 124: -0.58 -3.21 -0.29; O 103: -2.46 1.64 -1.47; Ga 17: 1.15 -3.53 0.28; O 80: 1.92 -2.96 1.88; Ga 12: 0.16 3.04 1.92; O 158: -2.91 -1.89 -1.47; O 99: 1.08 2.22 3.28; Zn 68: -1.26 2.97 -2.06; Ga 31: -3.20 -2.09 0.31; O 77: 1.34 -0.96 4.12; Zn 56: -1.41 -3.06 -2.01; Ga 15: 4.48 0.22 1.80", "about_this_form": ["A wider search in r²SCAN has since found a lower form at this site and charge."], "electrons": "one more than O²⁻, OH⁻, H⁻ and H₂ need", "spin's_spread": {"r²SCAN": 0.043, "LAK": 0.042, "HSE06": 0.037}, "atom_with_the_most_spin_in_its_sphere": {"r²SCAN": "Ga 28", "LAK": "Ga 28", "HSE06": "Ga 28"}, "nuclei,_which_are_any_H_and_the_atoms_with_the_most_spin_or_contact_density": [{"nucleus": "¹H of atom 161", "neighbours_(and_how_many_O_each_metal_has)": "Ga at 1.70 Å (3 O), Ga at 1.75 Å (2 O); nearest O at 2.72 and 2.80 Å", "spin_in_s,_p_and_d": {"r²SCAN": "0.030 0.002 0.000", "LAK": "0.027 0.002 0.000", "HSE06": "0.029 0.002 0.000"}, "isotropic_coupling_MHz": {"r²SCAN": 121, "LAK": 108, "HSE06": 112}, "principal_values_MHz": {"r²SCAN": [114, 115, 133], "LAK": [101, 103, 121], "HSE06": [105, 107, 125]}}, {"nucleus": "⁶⁹Ga of atom 28", "neighbours": "O at 1.77 and 1.83 Å; H at 1.75 Å; nearest metal Zn at 2.62 Å", "from_the_defect_Å": 1.63, "in_the_perfect_film": "O at 1.80, 1.83, 1.84 and 1.84 Å; nearest metal Zn at 2.91 Å", "moved_from_there_Å": 0.97, "spin_in_s,_p_and_d": {"r²SCAN": "0.103 0.111 0.007", "LAK": "0.108 0.112 0.005", "HSE06": "0.110 0.117 0.008"}, "isotropic_coupling_MHz": {"r²SCAN": 1987, "LAK": 2093, "HSE06": 2104}, "principal_values_MHz": {"r²SCAN": [1907, 1917, 2137], "LAK": [2010, 2018, 2252], "HSE06": [2020, 2029, 2262]}}, {"nucleus": "⁶⁷Zn of atom 66", "neighbours": "O at 1.89, 1.95 and 2.01 Å; nearest metal Ga at 2.62 Å", "from_the_defect_Å": 2.51, "in_the_perfect_film": "O at 1.90, 1.94, 2.06 and 2.10 Å; nearest metal Ga at 2.81 Å", "moved_from_there_Å": 1.28, "spin_in_s,_p_and_d": {"r²SCAN": "0.025 0.049 0.023", "LAK": "0.025 0.050 0.021", "HSE06": "0.028 0.051 0.020"}, "isotropic_coupling_MHz": {"r²SCAN": 110, "LAK": 105, "HSE06": 117}, "principal_values_MHz": {"r²SCAN": [97, 100, 133], "LAK": [91, 94, 128], "HSE06": [105, 107, 140]}}, {"nucleus": "¹⁷O of atom 115", "neighbours_(and_how_many_O_each_metal_has)": "Ga at 1.83 Å (2 O), Ga at 1.86 Å (4 O), Ga at 1.93 Å (5 O)", "from_the_defect_Å": 2.95, "in_the_perfect_film": "Ga at 1.83 Å (4 O), Ga at 1.84 Å (4 O), Ga at 1.92 Å (5 O)", "moved_from_there_Å": 0.24, "spin_in_s,_p_and_d": {"r²SCAN": "0.005 0.064 0.000", "LAK": "0.005 0.065 0.000", "HSE06": "0.005 0.062 0.000"}, "isotropic_coupling_MHz": {"r²SCAN": -41.2, "LAK": -44.7, "HSE06": -41.4}, "principal_values_MHz": {"r²SCAN": [-27.1, -28.2, -68.2], "LAK": [-31.4, -32.2, -70.4], "HSE06": [-27.6, -28.7, -67.9]}}, {"nucleus": "¹⁷O of atom 77", "neighbours_(and_how_many_O_each_metal_has)": "Ga at 1.90 Å (4 O), Zn at 1.95 Å (3 O), Zn at 2.03 Å (4 O), Zn at 2.14 Å (4 O)", "from_the_defect_Å": 3.86, "in_the_perfect_film": "Ga at 1.90 Å (4 O), Zn at 2.01 Å (4 O), Zn at 2.06 Å (4 O), Zn at 2.12 Å (4 O)", "moved_from_there_Å": 0.21, "spin_in_s,_p_and_d": {"r²SCAN": "0.003 0.044 0.000", "LAK": "0.003 0.046 0.000", "HSE06": "0.003 0.040 0.000"}, "isotropic_coupling_MHz": {"r²SCAN": -27.6, "LAK": -30.0, "HSE06": -26.0}, "principal_values_MHz": {"r²SCAN": [-18.8, -18.9, -45.1], "LAK": [-21.3, -21.5, -47.3], "HSE06": [-17.9, -18.0, -42.1]}}, {"nucleus": "⁶⁹Ga of atom 19", "neighbours": "O at 1.79, 1.83 and 1.85 Å; H at 1.70 Å; nearest metal Ga at 3.00 Å", "from_the_defect_Å": 1.7, "in_the_perfect_film": "O at 1.81, 1.85, 1.86 and 1.87 Å; nearest metal Zn at 3.02 Å", "moved_from_there_Å": 0.15, "spin_in_s,_p_and_d": {"r²SCAN": "0.011 0.027 0.007", "LAK": "0.011 0.027 0.006", "HSE06": "0.011 0.027 0.007"}, "isotropic_coupling_MHz": {"r²SCAN": 205, "LAK": 193, "HSE06": 198}, "principal_values_MHz": {"r²SCAN": [186, 186, 244], "LAK": [174, 174, 232], "HSE06": [179, 179, 236]}}, {"nucleus": "⁶⁹Ga of atom 15", "neighbours": "O at 1.82, 1.83, 1.86 and 1.90 Å; nearest metal Ga at 3.10 Å", "from_the_defect_Å": 4.42, "in_the_perfect_film": "O at 1.80, 1.82, 1.85 and 1.91 Å; nearest metal Ga at 3.05 Å", "moved_from_there_Å": 0.11, "spin_in_s,_p_and_d": {"r²SCAN": "0.001 0.001 0.001", "LAK": "0.001 0.001 0.001", "HSE06": "0.001 0.001 0.001"}, "isotropic_coupling_MHz": {"r²SCAN": 23.9, "LAK": 23.1, "HSE06": 20.5}, "principal_values_MHz": {"r²SCAN": [22.5, 22.9, 26.5], "LAK": [21.6, 21.9, 25.8], "HSE06": [19.2, 19.5, 22.8]}}], "ESR_pattern's_standard_deviation_mT": {"whole": {"r²SCAN": 79.9, "LAK": 84.1, "HSE06": 84.6}, "without_the_nucleus_that_adds_most": {"r²SCAN": 8.7, "LAK": 8.2, "HSE06": 8.3}}, "run_times": ["r²SCAN single point with spin, and hyperfine couplings, in VASP (162 atoms): 1,123 s on 16 vCPUs (Intel Xeon).", "LAK single point with spin, and hyperfine couplings, in VASP (162 atoms): 1,491 s on 16 vCPUs (AMD EPYC).", "HSE06 single point with spin, and hyperfine couplings, in VASP (162 atoms): 4,320 s on 32 vCPUs (AMD EPYC)."]}